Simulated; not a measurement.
{"formula": "YMg30CoO32", "space_group": "P4/mmm", "property": "band gap", "method": {"name": "HSE06, without phonons or spin–orbit coupling", "program": "dft", "known_error": "In our tests on 44 magnetic insulators of 3d metals, HSE06 missed the measured gap, mostly an edge of absorption, by 0.7 eV on average, and was usually too wide."}, "notes": ["Whether the gap is direct is left open, since the calculated cell is nearly 32 copies of a smaller one, whose bands it folds together.", "The remaining notes are on the crystal's structure and ground state.", "r²SCAN+U can choose the wrong magnetic order, or give one to a crystal that really has none."], "caution": "The crystal's structure or ground state is in some doubt; see the notes after the results.", "values": {"band_gap_eV": 2.31, "gap_type": null, "least_direct_gap_eV": null, "sizes_of_the_largest_moments_within_atomic_spheres_μB": {"Co": 1.87}}, "structure": {"cell": {"a": 8.482, "c": 8.477}, "sites": [["Y", "1a", 0, 0, 0], ["Mg", "1b", 0, 0, 0.5], ["Mg", "1d", 0.5, 0.5, 0.5], ["Mg", "2e", 0, 0.5, 0.5], ["Mg", "2f", 0, 0.5, 0], ["Mg", "4j", 0.2597, 0.2597, 0], ["Mg", "4k", 0.2519, 0.2519, 0.5], ["Mg", "8s", 0.2575, 0, 0.2556], ["Mg", "8t", 0.2538, 0.5, 0.2484], ["Co", "1c", 0.5, 0.5, 0], ["O", "2g", 0, 0, 0.2597], ["O", "2h", 0.5, 0.5, 0.2626], ["O", "4i", 0, 0.5, 0.2533], ["O", "4l", 0.2583, 0, 0], ["O", "4m", 0.2505, 0, 0.5], ["O", "4n", 0.2385, 0.5, 0], ["O", "4o", 0.2483, 0.5, 0.5], ["O", "8r", 0.2495, 0.2495, 0.2495]], "relaxed_in": "r²SCAN+U (U = 2.3 eV on Co)", "starting_structure": "a calculated one from the Materials Project"}, "ground_state": {"method": "r²SCAN+U", "program": "dft", "energy_above_hull_meV_per_atom": 50, "band_gap_eV": 1.96, "magnetic_order": "ferromagnetic", "kind_of_order_is_decided_in_this_method": false}, "notes_on_the_results": {"notes": ["The remaining notes are on the crystal's structure and ground state.", "The lowest calculated mixture of competing phases rests on the fitted energy of Co, with which that metal's compounds are usually off by 0.1 eV for each of its atoms, and seldom by over 0.3. Alloys and other metal-rich compounds of Co are left out in r²SCAN+U, and one of them might lower the mixture.", "The magnetic order is undecided, since the lowest states are too close to rank with confidence. The spins lie 8.5 Å or more apart and hardly couple, so they would be paramagnetic at all but the lowest temperatures."]}, "run_times": {"this_property": ["HSE06 single point with band energies (64 atoms, 8 k-points, bands at 3 k-points, spin-polarised): 64 s on 32 vCPUs (Intel Xeon).", "PBEsol+U single point (64 atoms, 4 k-points, spin-polarised): 30 s on 4 vCPUs (Intel Xeon).", "HSE06 single point (64 atoms, 8 k-points, spin-polarised): 1.7 min on 16 vCPUs (Intel Xeon).", "Together these used 64 vCPU-minutes."]}}